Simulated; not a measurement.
{"material": "amorphous Si₆₇Ti₂₀Li₁₃ oxide", "nominal_atomic_percent": {"Li": 4.63, "O": 64.35, "Si": 23.89, "Ti": 7.13}, "how_its_cells_were_made": "The learned potential PET-MAD-S 1.6 cooled 6 melts of about 99 atoms (starting temperature 4100 to 4500 K) at 110 to 120 K/ps, with its pressure corrected to DFT's, to 45% of their starting temperature, and then to 300 K in a few ps. VASP, in r²SCAN+rVV10 without spin, then relaxed each glass's atoms and volume at 0 K. Springs kept the hot anions from pairing. So fast a quench leaves more disorder than a real glass has, and the composition may really crystallise or unmix.", "cell": "Number 6 of 6. One cell's values scatter about the glass's.", "atoms_in_the_cell": {"Li": 6, "O": 65, "Si": 24, "Ti": 7}, "structure": {"method": "A learned potential's quench, last relaxed in r²SCAN+rVV10 by our DFT code.", "cubic_cell_side_angstrom": 11.023, "positions_angstrom": {"Li": [[4.58, 2.89, 9.01], [3.36, 6.84, 7.38], [1.99, 8.45, 5.23], [10.13, 5.02, 9.01], [10.55, 7.95, 10.08], [4.18, 10.52, 5.14]], "O": [[3.06, 7.43, 0.78], [7.39, 9.74, 8.05], [5.0, 7.24, 10.04], [6.66, 5.3, 6.0], [3.06, 2.11, 3.41], [7.23, 7.17, 8.74], [6.41, 4.89, 9.85], [4.38, 3.1, 0.22], [0.51, 2.94, 3.52], [8.75, 3.62, 10.11], [0.88, 9.63, 6.55], [2.61, 4.75, 10.36], [5.25, 0.8, 0.9], [0.98, 6.17, 1.76], [3.85, 10.69, 2.84], [6.13, 7.78, 4.9], [3.21, 9.26, 9.97], [8.6, 0.76, 6.71], [9.63, 8.44, 8.46], [1.3, 0.47, 2.22], [5.14, 3.38, 7.15], [4.34, 7.07, 3.22], [10.22, 1.23, 1.18], [0.49, 3.63, 8.9], [1.57, 7.07, 6.41], [8.51, 9.32, 3.79], [0.72, 1.3, 6.7], [2.28, 5.21, 7.86], [4.97, 9.23, 0.81], [2.11, 0.06, 4.75], [10.49, 10.83, 4.79], [4.15, 6.22, 5.74], [4.57, 4.04, 4.86], [10.69, 6.1, 7.48], [6.01, 0.86, 7.35], [8.96, 9.99, 1.29], [10.54, 5.36, 4.13], [7.72, 5.37, 0.96], [10.96, 9.17, 2.78], [0.96, 4.28, 5.86], [0.61, 9.66, 10.98], [6.88, 2.89, 0.58], [8.32, 7.75, 6.43], [3.28, 4.72, 1.95], [3.77, 8.77, 5.31], [5.0, 5.76, 7.89], [1.83, 7.12, 3.78], [2.7, 2.64, 8.7], [8.91, 3.1, 7.7], [7.87, 6.02, 3.56], [5.45, 2.71, 2.74], [4.87, 1.51, 5.12], [7.79, 1.2, 9.18], [1.11, 8.36, 8.84], [1.83, 2.73, 0.78], [10.47, 4.11, 1.23], [9.71, 6.67, 1.87], [9.69, 3.0, 5.24], [10.53, 6.14, 10.44], [7.41, 7.92, 1.77], [10.35, 1.46, 9.29], [10.5, 8.05, 4.94], [1.65, 0.07, 9.02], [6.5, 10.28, 2.57], [7.18, 2.59, 5.68]], "Si": [[8.08, 6.48, 2.05], [9.0, 2.32, 9.15], [5.49, 2.36, 1.17], [7.45, 4.22, 10.9], [7.84, 9.4, 2.3], [10.08, 9.4, 4.14], [1.66, 9.63, 9.7], [4.52, 7.5, 4.78], [7.48, 0.31, 7.84], [5.92, 6.27, 9.11], [8.11, 8.27, 7.94], [2.02, 4.09, 9.0], [5.1, 10.48, 1.79], [10.93, 3.88, 4.68], [10.71, 5.68, 0.9], [5.78, 2.11, 6.34], [4.09, 8.26, 10.9], [1.05, 5.58, 6.82], [2.52, 0.58, 3.24], [8.66, 2.36, 6.28], [4.45, 2.7, 4.01], [2.99, 3.84, 0.63], [5.08, 4.92, 6.3], [0.79, 11.02, 5.74]], "Ti": [[0.29, 2.56, 1.73], [10.77, 10.51, 1.35], [2.89, 6.48, 2.3], [7.46, 6.68, 5.22], [0.98, 1.68, 8.49], [0.12, 6.93, 3.43], [0.13, 8.05, 7.32]]}}, "density": {"method": "The volume that VASP's r²SCAN+rVV10 gave after the learned potential's quench.", "known_error": "It was 4% from the measured density (root mean square) in 45 oxide glasses and dense films.", "g_per_cm3": 2.59}, "thermal_conductivity": {"method": "Calculated by the harmonic theory of Allen and Feldman, in r²SCAN+rVV10 without spin, by our plane-wave PAW DFT code. That relaxed the cell's atoms again at its volume, to 0.003 eV/Å, and found its force constants by perturbation theory, at 500 eV and Γ. They were interpolated to 4×4×4 wavevectors, with the long-ranged forces of the Born charges. A mode's diffusivity sums its couplings to the others by the heat flux, and we gave that sum's delta function a Gaussian's standard deviation of 1.4 meV, which is four spacings of the lower half of the modes. The modes have Bose–Einstein statistics, and the structure is frozen at every temperature. Anharmonicity, the long free paths of sound waves, any electrons' heat and a film's interfaces are left out.", "known_error": "It usually reads low, and it failed its check on films. For about 55 bulk oxide glasses at room temperature, it gave a median 0.8 of the measured value, and 0.65 to 1.1 for eight in ten. About a quarter of those were measured as diffusivities, which we multiplied by our own heat capacities. For 19 oxide and nitride films the median was 0.8 too, but that range was 0.5 to 1.6, and it predicted the changes between one laboratory's films no better than assuming none. In–Zn and In–Ga–Zn oxides read 0.45 to 0.75, and no oxide of Hf or Zr could be checked. Other temperatures are nearly unchecked, and the cold values can be much lower still, as Si₃N₄'s was at 100 K.", "at_300_k_w_per_m_k": 0.986, "along_x_y_and_z_at_300_k_w_per_m_k": [0.965, 1.04, 0.954], "by_temperature_w_per_m_k": {"100 K": 0.493, "150 K": 0.685, "200 K": 0.818, "250 K": 0.914, "300 K": 0.986, "400 K": 1.08, "500 K": 1.14, "600 K": 1.18}}, "dielectric_response": {"method": "Perturbation theory in r²SCAN+rVV10 by our DFT code, on a shifted 2×2×2 mesh, with the ions' part from the harmonic modes at Γ. One soft mode can dominate that part in a cell.", "known_error": "These weren't themselves checked against measurements. In 356 oxide cells both constants were a median 2% above those of a method in VASP, whose static constant erred by about 25% against measured oxides. That one was 1.6 to 1.8 times too high for five of nine films with much La or Zr, and only 0.4 to 0.6 of the four highest measured constants, those of Nb₂O₅, SrTa₂O₆, LaLuO₃ and a bismuth borate.", "electronic_dielectric_constant": 2.7, "static_dielectric_constant": 6.64, "mean_born_charges_e": {"Li": 1.1, "O": -1.79, "Si": 3.4, "Ti": 4.03}}, "run_times": ["r²SCAN+rVV10 relaxation, perturbation theory with a field and Allen–Feldman sums in our DFT code (102 atoms): 382 s on 16 vCPUs (AMD EPYC)."]}